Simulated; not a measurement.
{"formula": "MnTa2Se4", "space_group": "C2/m", "property": "magnetic ground state among collinear orders", "method": {"name": "r²SCAN", "program": "dft", "known_error": "On metals of V to Ni other than oxides and halides in our tests, it told rightly whether a magnet has a net moment or is an antiferromagnet in 82 of 96, made strong magnets' net moments 14% too large on average, and gave moments to 13 of 22 that have no magnetic order. Its competing phases and elements may have used any of our builds. Put on one zero, their energies agreed within 0.13 meV per atom in nine of ten, but about one magnetic run in fifty ended in another state."}, "notes": ["The moments are spins alone, and a site's is that within a sphere whose radius is about 0.4 of its atom's shortest bond.", "The values with spin–orbit coupling rest on a further run, with no atom moved and the spins started along c. All the others leave it out.", "Plain r²SCAN's moments in the antiferromagnetic metals that we tested were about right where the measured ones are large, but 1 to 2 μB too high where those are about 2 μB or less. Plain r²SCAN also gives moments, small or large, to many metals that have no magnetic order.", "Without a U, r²SCAN can turn an insulating sulfide or selenide with moments into a metal, as r²SCAN did GaV₄S₈ in our tests, though most such metals had no gap in HSE06 either."], "caution": "Some of these results are doubtful; see the notes after them.", "values": {"magnetic_order": "antiferromagnetic", "kind_of_order_is_decided_in_this_method": true, "net_moment_μB_per_formula_unit": 0.0, "site_moments_μB": {"Mn": [4.24, -4.24]}, "with_spin_orbit": {"sizes_of_spin_moments_μB": {"Mn": 4.24}}, "without_it_on_the_same_k_points": {"sizes_of_spin_moments_μB": {"Mn": 4.24}}, "list_of_orders": [{"order": "spins opposed in half of the Mn–Mn pairs at 3.50 Å, all at 6.31 Å and 1/4 at 7.33 Å", "energy_meV_per_magnetic_atom": -28}, {"order": "spins opposed in half of the Mn–Mn pairs at 3.50 Å, half at 6.31 Å and 3/4 at 7.33 Å", "energy_meV_per_magnetic_atom": -26}, {"order": "spins opposed in all of the Mn–Mn pairs at 3.50 Å, none at 6.31 Å and half at 7.33 Å", "energy_meV_per_magnetic_atom": -25}, {"order": "spins opposed in half of the Mn–Mn pairs at 3.50 Å, none at 6.31 Å and 3/4 at 7.33 Å", "energy_meV_per_magnetic_atom": -25}, {"order": "the ground state's order (spins opposed in all of the Mn–Mn pairs at 3.50 Å, all at 6.31 Å and half at 7.33 Å)", "energy_meV_per_magnetic_atom": -23}, {"order": "parallel spins", "energy_meV_per_magnetic_atom": 0}]}, "structure": {"cell": {"a": 14.242, "b": 3.485, "c": 6.315, "beta": 115.18}, "sites": [["Mn", "2a", 0, 0, 0], ["Ta", "4i", 0.2534, 0, 0.3175], ["Se", "4i", 0.1053, 0, 0.4536], ["Se", "4i", 0.3572, 0, 0.0203]], "relaxed_in": "r²SCAN", "starting_structure": "a calculated one from the Alexandria database"}, "ground_state": {"method": "r²SCAN", "program": "dft", "energy_above_hull_meV_per_atom": 23}, "notes_on_the_results": {"notes": ["By their coarse meshes of k-points, the list's energies can be several meV off.", "Spins are opposed in all of the Mn–Mn pairs at 3.49 Å. The spins form alternating (1 1 −1) layers, 3.1 Å apart.", "This is the lowest state found from 11 collinear starts. The list's distances and energies, per Mn, are from rougher runs with fewer k-points, on the structure relaxed from parallel spins. With the two compared states relaxed and with the full k-points, this state lies 29 meV per Mn below parallel spins. The order that is lowest in the list ends 0.3 meV per Mn above this one. The list leaves out further states, from −23 up.", "By our own fit to the orders' energies, the couplings compete. So a non-collinear order, which this search leaves out, may be lower."]}}